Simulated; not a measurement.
{"formula": "Ca3Sb4", "space_group": "Cmcm", "property": "Bader charges", "method": {"name": "r²SCAN+rVV10, with Bader's analysis of the density", "program": "our DFT code", "known_error": "In our tests on over 100 crystals, our DFT code's and VASP's mean charges of an element differed by 0.01 e in the median, and by about 0.3 e at most, in perchlorates, where our DFT code's match a calculation with all the electrons."}, "notes": ["Sites are numbered by element in the order of the structure's list, and are given only where an element's atoms differ by 0.05 e or more.", "A Bader charge is not an oxidation state: in a salt it's usually smaller, and in an alloy it also counts how the atoms share the space.", "Our own script averages the atoms' charges, and gives any maximum of the density on a bond between two like atoms of a non-metal or metalloid to those atoms.", "Electrons between the atoms, as in an electride, count as an atom's unless the density has a maximum there.", "The values leave out spin–orbit coupling."], "values": {"mean_charges_e": {"Ca": 1.39, "Sb": -1.05}, "charges_of_unlike_sites_e": {"Sb1": -0.75, "Sb2": -1.27, "Sb3": -1.08}, "mean_basin_volumes_Å3": {"Ca": 15.2, "Sb": 39.9}}, "structure": {"cell": {"a": 4.338, "b": 11.773, "c": 16.071}, "sites": [["Ca", "4c", 0, 0.0765, 0.25], ["Ca", "8f", 0, 0.3416, 0.0964], ["Sb", "4a", 0, 0, 0], ["Sb", "4c", 0, 0.8082, 0.25], ["Sb", "8f", 0, 0.366, 0.6087]], "relaxed_in": "r²SCAN+rVV10", "starting_structure": "a calculated one from the Alexandria database"}, "ground_state": {"method": "r²SCAN+rVV10", "program": "our DFT code", "energy_above_hull_meV_per_atom": 56, "magnetic_order": "none"}, "run_times": {"this_property": ["Our DFT code, r²SCAN+rVV10 single point with Bader charges (14 atoms, 288 k-points): 17 s on 16 vCPUs (AMD EPYC)."]}}